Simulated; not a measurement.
{"formula": "MnAl2Ge", "space_group": "Cmcm", "property": "Bader charges", "method": {"name": "r²SCAN, with Bader's analysis of the density", "program": "our DFT code", "known_error": "In our tests on over 100 crystals, our DFT code's and VASP's mean charges of an element differed by 0.01 e in the median, and by about 0.3 e at most, in perchlorates, where our DFT code's match a calculation with all the electrons."}, "notes": ["A Bader charge is not an oxidation state: in a salt it's usually smaller, and in an alloy it also counts how the atoms share the space.", "Our own script averages the atoms' charges, and gives any maximum of the density on a bond between two like atoms of a non-metal or metalloid to those atoms.", "Electrons between the atoms, as in an electride, count as an atom's unless the density has a maximum there.", "The remaining notes are on the crystal's structure and ground state.", "r²SCAN can give a metal moments that are too large, or that the real one lacks, and can choose the wrong order."], "values": {"mean_charges_e": {"Mn": -1.07, "Al": 1.1, "Ge": -1.12}, "mean_basin_volumes_Å3": {"Mn": 17.2, "Al": 10.7, "Ge": 21.1}}, "structure": {"cell": {"a": 3.82, "b": 7.846, "c": 7.956}, "sites": [["Mn", "4c", 0, 0.1894, 0.25], ["Al", "8f", 0, 0.1591, 0.5745], ["Ge", "4c", 0, 0.4997, 0.25]], "relaxed_in": "r²SCAN", "starting_structure": "a calculated one from the Alexandria database"}, "ground_state": {"method": "r²SCAN", "program": "our DFT code", "energy_above_hull_meV_per_atom": 103, "magnetic_order": "antiferromagnetic"}, "run_times": {"this_property": ["Our DFT code, r²SCAN single point with Bader charges (16 atoms, 400 k-points, spin-polarised): 49 s on 16 vCPUs (AMD EPYC)."]}}